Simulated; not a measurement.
{"formula": "Sr2AuP", "space_group": "P2_1/m", "property": "Seebeck coefficient against doping and temperature", "of": {"carriers": "electrons"}, "method": {"name": "Boltzmann equation at a constant relaxation time, on HSE06's bands with spin–orbit coupling", "program": "The DFT code and BoltzTraP2 26.3.1", "known_error": "In our tests on 16 doped crystals with gaps under 1 eV in r²SCAN, it missed 66 measured coefficients by 20 μV/K in the median, and nine in ten by under 70. Our tests had bands that were fitted to HSE06's levels at fewer k-points."}, "notes": ["Each mass is that of one parabolic band with as many electrons and the same conductivity or Seebeck coefficient. Those are of the electrons alone, and count the undoped crystal's own among them.", "The values without an axis are for grains of all orientations side by side. In so low a symmetry the axes are the conductivity's principal ones, which are found anew at each doping and temperature.", "While one sign of carrier conducts, the coefficient depends on how the relaxation time changes with energy, and not on its length. The second set of values has scattering in proportion to the density of states, which in doped crystals missed measurements by more, nearly always falling short, and sometimes had the wrong sign.", "Doping only moves the Fermi level in the static crystal's bands, which is crude at 10²¹ per cm³. Phonon drag and polarons are left out, and whether the crystal can be so doped or so heated isn't calculated."], "caution": "Some of these results are doubtful; see the notes after them.", "structure": {"cell": {"a": 6.126, "b": 4.659, "c": 8.18, "beta": 109.82}, "sites": [["Sr", "2e", 0.2263, 0.25, 0.4338], ["Sr", "2e", 0.2398, 0.25, 0.9323], ["Au", "2e", 0.6841, 0.25, 0.7945], ["P", "2e", 0.6745, 0.25, 0.295]], "relaxed_in": "r²SCAN+rVV10", "starting_structure": "a calculated one from the Alexandria database"}, "values": {"net_doping_per_cm3": [1e+18, 1e+19, 1e+20, 1e+21], "seebeck_coefficient_microvolt_per_K": {"300 K": [-467, -271, -96, -43], "600 K": [-553, -356, -172, -81], "900 K": [-613, -426, -240, -115]}, "seebeck_coefficient_with_scattering_by_density_of_states_microvolt_per_K": {"300 K": [-430, -238, -72, 34], "600 K": [-506, -308, -117, 27], "900 K": [-548, -354, -159, -2]}, "seebeck_coefficient_by_axis_microvolt_per_K": {"best conducting": {"300 K": [-467, -272, -95, -33], "600 K": [-550, -352, -166, -67], "900 K": [-608, -416, -228, -100]}, "second": {"300 K": [-468, -272, -96, -70], "600 K": [-561, -365, -184, -108], "900 K": [-616, -448, -263, -136]}, "third": {"300 K": [-459, -265, -104, -73], "600 K": [-576, -380, -207, -128], "900 K": [-648, -483, -300, -165]}}, "conductivity_over_relaxation_time_1e18_per_ohm_m_s": {"300 K": [0.08, 0.8, 7.4, 42], "600 K": [0.071, 0.71, 6.6, 40], "900 K": [0.06, 0.58, 5.5, 36]}, "conductivity_over_relaxation_time_by_axis_1e18_per_ohm_m_s": {"best conducting": {"300 K": [0.2, 1.9, 18, 92], "600 K": [0.17, 1.7, 16, 84], "900 K": [0.14, 1.4, 13, 76]}, "second": {"300 K": [0.027, 0.27, 2.5, 19], "600 K": [0.024, 0.24, 2.3, 18], "900 K": [0.022, 0.21, 2.1, 17]}, "third": {"300 K": [0.018, 0.18, 1.6, 16], "600 K": [0.017, 0.17, 1.6, 17], "900 K": [0.017, 0.17, 1.7, 17]}}, "undoped_seebeck_coefficient_microvolt_per_K": {"600 K": -466, "900 K": -326}, "undoped_seebeck_coefficient_with_scattering_by_density_of_states_microvolt_per_K": {"600 K": -874, "900 K": -609}, "undoped_seebeck_coefficient_by_axis_microvolt_per_K": {"best conducting": {"600 K": -748, "900 K": -538}, "second": {"600 K": 40, "900 K": 102}, "third": {"600 K": 322, "900 K": 102}}, "undoped_conductivity_over_relaxation_time_1e18_per_ohm_m_s": {"600 K": 0.00012, "900 K": 0.01}, "undoped_conductivity_over_relaxation_time_by_axis_1e18_per_ohm_m_s": {"best conducting": {"600 K": 0.00026, "900 K": 0.02}, "second": {"600 K": 5.8e-05, "900 K": 0.0055}, "third": {"600 K": 5.5e-05, "900 K": 0.0045}}, "undoped_carriers_of_each_sign_per_cm3": {"600 K": 1300000000000000.0, "900 K": 1.2e+17}, "fermi_level_above_the_conduction_band_bottom_eV": {"300 K": [-0.08, -0.01, 0.08, 0.31], "600 K": [-0.21, -0.09, 0.06, 0.29], "900 K": [-0.37, -0.19, 0.0, 0.26]}, "conductivity_mass_in_electron_masses": {"300 K": [0.35, 0.35, 0.38, 0.66], "600 K": [0.4, 0.4, 0.43, 0.71], "900 K": [0.48, 0.48, 0.52, 0.77]}, "seebeck_mass_in_electron_masses": {"300 K": [0.81, 0.81, 0.74, 1.5], "600 K": [0.79, 0.79, 0.8, 1.4], "900 K": [0.92, 0.92, 0.96, 1.4]}, "highest_power_factor_over_relaxation_time_1e10_W_per_m_K2_s": {"300 K": null, "600 K": 26, "900 K": 49}, "doping_at_that_power_factor_per_cm3": {"300 K": null, "600 K": 1e+21, "900 K": 1e+21}, "seebeck_coefficient_at_that_power_factor_microvolt_per_K": {"300 K": null, "600 K": -81, "900 K": -115}, "with_a_coefficient_of_at_least_100_microvolt_per_K": {"highest_power_factor_over_relaxation_time_1e10_W_per_m_K2_s": {"300 K": 7.9, "600 K": 22}, "doping_at_that_power_factor_per_cm3": {"300 K": 4e+19, "600 K": 4e+20}, "seebeck_coefficient_at_that_power_factor_microvolt_per_K": {"300 K": -154, "600 K": -101}}, "gap_of_these_bands_eV": 1.18}, "ground_state": {"method": "r²SCAN+rVV10", "program": "dft", "energy_above_hull_meV_per_atom": 37, "magnetic_order": "none"}, "notes_on_the_results": {"notes": ["HSE06's levels were calculated at every k-point. A rough fit to them, from r²SCAN's bands, served only to choose the first of those k-points.", "The bands have a gap of 1.18 eV, against a gap of 0.98 eV in r²SCAN with spin–orbit coupling.", "Within 0.3 eV of their bottom, the conduction bands have minima at a point near k = (0.15, 0, −0.56) (2 valleys), at a point near k = (0.39, 0, −0.4) (2 valleys, 0.21 eV higher), at a point near k = (0.14, 0.37, −0.46) (4 valleys, 0.27 eV higher) and at the zone-boundary point k = (0.5, 0, 0) (one valley, 0.29 eV higher). Here k is in the reciprocal axes of the conventional cell. Valleys with a barrier of under 15 meV between them count as one. Where two bands cross, the interpolation can make the crossing look like a valley.", "The sums count the calculated bands' states within 1.2 eV of the band edges, with BoltzTraP2's limit on the Fermi function's argument (fd._FD_XMAX) set to 60. For the second set, our script finds the mean squared velocity at each energy in bins of 0.005 meV, on up to eight randomly shifted k-meshes.", "BoltzTraP2 interpolated the bands from 616 k-points that symmetry leaves distinct, and misses further points near the edges by about 1 meV. As a check, the sums were repeated with those further points in the interpolation, with other random shifts. That changes the given tables of Seebeck coefficients and conductivities by 1% or less, with a coefficient's size taken as at least 86 μV/K and at most 500. Any that it changes by over 10%, or doesn't give, is null, as is an axis's coefficient wherever its conductivity is. So is any mass or power factor that rests on one, or itself changes by over 10%, or whose best doping isn't settled.", "The undoped crystal's own electrons and holes change the coefficient by 10 μV/K or more up to 10¹⁸ per cm³ at 900 K, and the second set's often at heavier doping and lower temperature too. Those values hang on the gap, and on giving electrons and holes the same relaxation time.", "The undoped values hang on the gap, and the coefficient above all on the assumption that electrons and holes have the same relaxation time. At 600 K they hold only for a perfect crystal, since a real one's defects can outnumber so few carriers. At 300 K so few carriers cross the gap that they aren't given.", "The highest power factor is sought among the dopings of 10¹⁷ to 10²¹ per cm³ that give the coefficient the carriers' own sign, and leave the Fermi level within 0.5 eV of the gap. At 600 and 900 K it is still rising at one of those limits. At 600 K its coefficient is under 100 μV/K in size, so the carriers' own conduction of heat would leave a poor thermoelectric.", "The remaining notes are on the crystal's structure and ground state.", "An estimate puts this formula's other structure higher. It rests on a stored DFT result in the DFT code's r²SCAN, shifted by a fit to the scale of the DFT code's r²SCAN+rVV10. Only the shift depends on a structure that a learned potential relaxed.", "At its size, the gap in r²SCAN+rVV10 is typically 20 to 40% too narrow, by our tests, and can be under half the real one."]}, "run_times": {"this_property": ["r²SCAN single point, 2 runs (8 atoms): 10 s (40 k-points) and 15 s (200 k-points) on 4 vCPUs (AMD EPYC).", "r²SCAN single point with band energies, 4 runs (8 atoms, 40 k-points): from 8 s (bands at 35 k-points) to 22 s (bands at 108 k-points) on 4 vCPUs (AMD EPYC), summing to 56 s.", "r²SCAN+SOC single point with band energies, 9 runs (8 atoms, 40 k-points): from 10 s (bands at 8 k-points) to 49 s (bands at 129 k-points) on 16 vCPUs, summing to 3.7 min.", "Gaussian-process model of a hybrid's correction to the bands, 4 runs: 2 to 3 s each on 4 vCPUs (AMD EPYC), summing to 9 s.", "HSE06+SOC single point with band energies, 3 runs (8 atoms, 18 k-points, light settings): from 52 s to 67 s (both of those: bands at 20 k-points) on 16 vCPUs (AMD EPYC), summing to 3.0 min.", "HSE06+SOC single point with band energies, 6 runs (8 atoms, 18 k-points, light settings): from 73 s (bands at 13 k-points) to 53 min (bands at 216 k-points) on 16 vCPUs (Intel Xeon), summing to 1.9 h.", "BoltzTraP2, band interpolation and Boltzmann transport, 2 runs (8 atoms, 9 bands): 53 s (648 irreducible k-points) and 60 s (616 irreducible k-points) on 4 vCPUs (Intel Xeon).", "BoltzTraP2, band interpolation and search for valleys (8 atoms, 9 bands, 616 irreducible k-points): 30 s on 4 vCPUs (Intel Xeon).", "Together these used 32 vCPU-hours."]}}